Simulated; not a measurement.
{"series": "Thermal ALD on Cu(111) with O3 and then H2", "what_changes": "the metal's precursor", "about": "These values are gathered from the members' own records, and the series may have further members that aren't given here. A pair of members is compared in the methods that have both. The methods disagree on it if two put it in opposite orders, each by more than any stated margin, and it's otherwise too close to tell if one is within that margin. Signs are counted likewise. A percentage is null where the mean size is within the margin. Agreement between methods doesn't show that they're right.", "quantities": [{"quantity": "the lowest temperature at which the film grows, limited or not, in K", "methods_and_checks": ["Our own mean-field simulations of thermal ALD on one face of the film, every 25 °C from 50 to 650 °C, with rate constants from plane-wave DFT: rev-vdW-DF2's structures and vibrations, and each functional's single points. Doses are 10 Pa of the precursor for 2 s and 100 Pa of each co-reactant for 10 s. optB88-vdW is close kin to rev-vdW-DF2, and RPBE has no dispersion, which can give a molecule a false barrier to landing. The model has only the film's own surface and buries free carbon only where a quantity says so, so it can miss the decomposition that ends a real window. It assumes that by-products never return, so that an uphill cycle can run, that a dose of Si or B limits itself, and that just one layer of a compound film can react in a cycle, and mixes freely. It also assumes that H and a co-reactant's own species don't crowd the precursor's, though in DFT's layers they do. Many windows rest on that, so a note gives rev-vdW-DF2's value with shared crowding where it differs. Each cycle has its own list of steps, whose choice can change a carbon-bearing precursor's growth hundreds of times, and decide whether there is any. A full layer can jam, since a step's products need their whole size in it, which can give a false lack of growth. Growth counts as the film's where it's near its composition, the precursor doesn't go on depositing with its residues, and no one foreign solid stays favoured, with over one atom a nm² of its foreign elements on the face, through all the doses (in unlimited growth, the precursor's) of the last cycle, or of most of the last ones where they swing. One usually is after some dose, so a real film may be impure. Growth doesn't count as self-limited where a longer dose of the precursor, or of a co-reactant with Al or Zn, was found to raise the deposit steeply, to several layers. All four functionals put every checked deposition from a halide, a carbonyl or RuO4 too far uphill, by about half of its enthalpy's mean size, so a lack of growth, or etching, may be false even where they agree. This model missed our pass mark against published processes (70% of each outcome right, and temperatures within 50 K, better than guessing their median and 75% in order). So did an earlier version, whose cases guided its changes. It ran at its own doses, on flat faces, and is fitted to no case, but wasn't built blind to any. Growth counted, self-limited or not, at any temperature that the paper tried, unless one foreign solid stayed favoured. The figures are rev-vdW-DF2's. Its new cases are too few for a pass. Of 6 processes that grew the metal, it grew it in 3, but all of those are just old cases with one more dose. In 6 that grew an oxide or a nitride, it grew no metal, but nothing else either. For 7 precursors, its temperatures of decomposition were a mean 219 K from the published ones (42% of the absolute temperature; +162 K with its sign), or 120 K (23%; +40 K) if their carbon can become graphite, against 85 K for guessing their median. Many of the published ones are only upper bounds, and one is disputed. On the old cases, which are no test of the changes, it grew the metal in 19 of the 24 that did (RPBE in 4, and rev-vdW-DF2 in 2 if every adsorbate crowds every other), and wrongly in 3 of the 11 that didn't. It was off by 78 K (16%; +58 K) in 18 lowest reported temperatures of growth, against 47 K for guessing, and by 267 K (50%; +255 K) in 8 of decomposition, or 126 K (24%; +37 K) with graphite, against 86 K. Temperatures outside 50 to 650 °C count as those ends, and without graphite 9 of the 15 precursors didn't decompose below 650 °C. Most of the processes that grew the metal burn the ligands of Ru, Rh or Ir, and none confirms the model's growth from a chloride, or of a silicide or an aluminide. The model also missed our pass mark on published processes for Co, Cu, Ni, Pt, W and four nitrides, with no silicide or aluminide among them. They were listed beforehand, but the model was then changed after runs on closely related cycles, and a few weren't calculated. In rev-vdW-DF2 it grew the metal in 13 of 15 that did (7 if every adsorbate crowds every other, and 4 in RPBE), though two of those were only a Cu precursor's own decomposition. The count stayed at 13 until more of nitrogen's steps were added, which made it 14, but that came after these results had been seen, so the gain is no test. It grew the metal in just 2 of 12 more that had been set aside as poorer tests. It grew a conducting nitride in 2 of 10 that did, and only from 450 °C. Of 28 that gave an oxide, another nitride or nothing, it wrongly grew the conductor in 11 (4 with that crowding), and nothing in 14. With O₂ or O₃ as the only co-reactant, all 12 processes of Co, Cu, Ni and W really gave oxides, but it gave the metal in 7. It was off by a mean 122 K (23% of the absolute temperature; +89 K with its sign) in 11 lowest reported temperatures of growth, most of all on the nitrides, against 79 K for guessing their median. In 11 temperatures of decomposition, many only bounds and none on Cu or Ni, it was off by 264 K (51%; +264 K), or 135 K (26%; +84 K) with graphite, against 66 K. Those figures count as 650 °C the 2 that didn't grow below that, and the 7 that didn't decompose (1 with graphite)."], "members": [{"member": "Cu(P(CH3)3)(acac)", "note": "None up to 923 K in RPBE. Perhaps lower in optB88-vdW. With shared crowding, none. The cycles already deposit from 323 K in rev-vdW-DF2 (solid C), and only the favouring of that solid keeps this from counting. How much of it would form wasn't calculated. The precursor's carbon has no sink in the model's main runs, so any that stays shuts the face, and limits the growth by assumption. A lack of deposition by the precursor alone, or a window's upper end, is therefore no sign that it's stable. In the other limit, if its carbon can also become graphite with no barrier, which may be too easy, the precursor alone first goes on depositing at 50 °C in rev-vdW-DF2. Only bare C atoms and chains become graphite, so any other fragments can jam the face, and delay that by over 100 K. CuO leaves as fast as its vapour pressure in the model allows at 600 to 650 °C in RPBE. That rate is an upper bound, and the pressure can be several powers of ten off, so any etching, onset or end of growth there is unsure. Near or below the simulated amounts of O*, DFT's layers rebuild the face or react, so their saturation is unsure, and a real face may go on reacting.", "rev-vdW-DF2": 398.0, "r²SCAN+rVV10": 348.0, "optB88-vdW": 323.0}, {"member": "Cu(P(CH3)3)Cp", "note": "None up to 923 K in RPBE. The cycles already deposit from 423 K in rev-vdW-DF2 (solid C), 398 K in r²SCAN+rVV10 (solid C) and 398 K in optB88-vdW (solid C), and only the favouring of that solid keeps this from counting. How much of it would form wasn't calculated. At 300 °C rev-vdW-DF2 favours solid C after Cu(P(CH3)3)Cp, by 1.37 eV an atom; and CuO after O3, by 0.81 eV an atom. The model keeps such atoms on top, for another dose to remove, so a real film may be less pure, or that solid. As the precursor lands, a ligand already lets go of much of its hold on the metal, so its binding includes that, and its first barriers aren't those of the whole molecule. Whether a search finds such a form is partly chance, and can make similar precursors' binding differ by over 2 eV. The precursor's carbon has no sink in the model's main runs, so any that stays shuts the face, and limits the growth by assumption. A lack of deposition by the precursor alone, or a window's upper end, is therefore no sign that it's stable. In the other limit, if its carbon can also become graphite with no barrier, which may be too easy, the precursor alone first goes on depositing at 400 °C in rev-vdW-DF2. Only bare C atoms and chains become graphite, so any other fragments can jam the face, and delay that by over 100 K. CuO leaves as fast as its vapour pressure in the model allows at 600 to 650 °C in RPBE. That rate is an upper bound, and the pressure can be several powers of ten off, so any etching, onset or end of growth there is unsure. Near or below the simulated amounts of O*, DFT's layers rebuild the face or react, so their saturation is unsure, and a real face may go on reacting.", "rev-vdW-DF2": 448.0, "r²SCAN+rVV10": 448.0, "optB88-vdW": 473.0}, {"member": "Cu(acac)2", "note": "None up to 923 K in RPBE. Perhaps lower in optB88-vdW. With shared crowding, 523 K. The cycles already deposit from 323 K in r²SCAN+rVV10 (solid CuO), and only the favouring of that solid keeps this from counting. How much of it would form wasn't calculated. The model keeps such atoms on top, for another dose to remove, so a real film may be less pure, or that solid. At 300 to 325 °C in rev-vdW-DF2; 300 to 350 °C in r²SCAN+rVV10; 325 to 350 °C in optB88-vdW the deposit rises in step with the precursor's dose, though the precursor alone deposits almost nothing. That run has only the shared steps, and may crowd the precursor's own O, N or Si differently, so either result may be false. As the precursor lands, a ligand already lets go of much of its hold on the metal, so its binding includes that, and its first barriers aren't those of the whole molecule. Whether a search finds such a form is partly chance, and can make similar precursors' binding differ by over 2 eV. The precursor's carbon has no sink in the model's main runs, so any that stays shuts the face, and limits the growth by assumption. A lack of deposition by the precursor alone, or a window's upper end, is therefore no sign that it's stable. In the other limit, if its carbon can also become graphite with no barrier, which may be too easy, the precursor alone first goes on depositing at 450 °C in rev-vdW-DF2. Only bare C atoms and chains become graphite, so any other fragments can jam the face, and delay that by over 100 K. CuO leaves as fast as its vapour pressure in the model allows at 600 to 650 °C in RPBE. That rate is an upper bound, and the pressure can be several powers of ten off, so any etching, onset or end of growth there is unsure. Near or below the simulated amounts of O*, DFT's layers rebuild the face or react, so their saturation is unsure, and a real face may go on reacting.", "rev-vdW-DF2": 348.0, "r²SCAN+rVV10": 348.0, "optB88-vdW": 323.0}, {"member": "Cu(dmap)2", "note": "None up to 923 K in RPBE. The model keeps such atoms on top, for another dose to remove, so a real film may be less pure, or that solid. As the precursor lands, a ligand already lets go of much of its hold on the metal, so its binding includes that, and its first barriers aren't those of the whole molecule. Whether a search finds such a form is partly chance, and can make similar precursors' binding differ by over 2 eV. The precursor's carbon has no sink in the model's main runs, so any that stays shuts the face, and limits the growth by assumption. A lack of deposition by the precursor alone, or a window's upper end, is therefore no sign that it's stable. In the other limit, if its carbon can also become graphite with no barrier, which may be too easy, the precursor alone first goes on depositing at 50 °C in rev-vdW-DF2. Only bare C atoms and chains become graphite, so any other fragments can jam the face, and delay that by over 100 K. CuO leaves as fast as its vapour pressure in the model allows at 600 to 650 °C in RPBE. That rate is an upper bound, and the pressure can be several powers of ten off, so any etching, onset or end of growth there is unsure. Near or below the simulated amounts of O*, DFT's layers rebuild the face or react, so their saturation is unsure, and a real face may go on reacting.", "rev-vdW-DF2": 398.0, "r²SCAN+rVV10": 398.0, "optB88-vdW": 423.0}, {"member": "Cu(hfac)(cod)", "note": "None up to 923 K in RPBE. With shared crowding, 798 K. The cycles already deposit from 448 K in rev-vdW-DF2 (solid C) and 473 K in optB88-vdW (solid C), and only the favouring of that solid keeps this from counting. How much of it would form wasn't calculated. At 375 °C rev-vdW-DF2 favours solid C after Cu(hfac)(cod), by 1.38 eV an atom; and C after O3, by 1.69 eV an atom. The model keeps such atoms on top, for another dose to remove, so a real film may be less pure, or that solid. As the precursor lands, a ligand already lets go of much of its hold on the metal, so its binding includes that, and its first barriers aren't those of the whole molecule. Whether a search finds such a form is partly chance, and can make similar precursors' binding differ by over 2 eV. The precursor's carbon has no sink in the model's main runs, so any that stays shuts the face, and limits the growth by assumption. A lack of deposition by the precursor alone, or a window's upper end, is therefore no sign that it's stable. In the other limit, if its carbon can also become graphite with no barrier, which may be too easy, the precursor alone first goes on depositing at 50 °C in rev-vdW-DF2. Only bare C atoms and chains become graphite, so any other fragments can jam the face, and delay that by over 100 K. CuO leaves as fast as its vapour pressure in the model allows at 600 to 650 °C in RPBE. That rate is an upper bound, and the pressure can be several powers of ten off, so any etching, onset or end of growth there is unsure. Growth counts as self-limited at 225 and 325 to 650 °C in optB88-vdW, though it's unlimited at a lower temperature. Only thresholds tell the two apart, so it may still rise in step with the dose. Such swings need the model's uniform layer, and may not be real. Near or below the simulated amounts of O*, DFT's layers rebuild the face or react, so their saturation is unsure, and a real face may go on reacting.", "r²SCAN+rVV10": 423.0, "optB88-vdW": 498.0}, {"member": "Cu(hfac)(vtms)", "note": "None up to 923 K in RPBE. With shared crowding, 798 K. The cycles already deposit from 448 K in rev-vdW-DF2 (solid C) and 473 K in optB88-vdW (solid Cu2O), and only the favouring of that solid keeps this from counting. How much of it would form wasn't calculated. At 350 °C rev-vdW-DF2 favours solid C after Cu(hfac)(vtms), by 1.49 eV an atom; and C after O3, by 1.73 eV an atom. The model keeps such atoms on top, for another dose to remove, so a real film may be less pure, or that solid. The precursor's carbon has no sink in the model's main runs, so any that stays shuts the face, and limits the growth by assumption. A lack of deposition by the precursor alone, or a window's upper end, is therefore no sign that it's stable. In the other limit, if its carbon can also become graphite with no barrier, which may be too easy, the precursor alone still stops up to 650 °C in rev-vdW-DF2. Other residues, or fragments that don't reach bare C, can still shut the face, so that is no sign of stability either. CuO leaves as fast as its vapour pressure in the model allows at 600 to 650 °C in RPBE. That rate is an upper bound, and the pressure can be several powers of ten off, so any etching, onset or end of growth there is unsure. At 225 °C in optB88-vdW the cycles don't settle, but swing, and their mean is given. Such swings need the model's uniform layer, and may not be real. Near or below the simulated amounts of O*, DFT's layers rebuild the face or react, so their saturation is unsure, and a real face may go on reacting.", "r²SCAN+rVV10": 423.0, "optB88-vdW": 498.0}, {"member": "Cu(hfac)2", "note": "None up to 923 K in RPBE. With shared crowding, 798 K. The cycles already deposit from 448 K in rev-vdW-DF2 (solid C) and 473 K in optB88-vdW (solid C), and only the favouring of that solid keeps this from counting. How much of it would form wasn't calculated. At 400 °C rev-vdW-DF2 favours solid C after Cu(hfac)2, by 1.38 eV an atom; and C after O3, by 1.68 eV an atom. The model keeps such atoms on top, for another dose to remove, so a real film may be less pure, or that solid. As the precursor lands, a ligand already lets go of much of its hold on the metal, so its binding includes that, and its first barriers aren't those of the whole molecule. Whether a search finds such a form is partly chance, and can make similar precursors' binding differ by over 2 eV. The precursor's carbon has no sink in the model's main runs, so any that stays shuts the face, and limits the growth by assumption. A lack of deposition by the precursor alone, or a window's upper end, is therefore no sign that it's stable. In the other limit, if its carbon can also become graphite with no barrier, which may be too easy, the precursor alone still stops up to 650 °C in rev-vdW-DF2. Other residues, or fragments that don't reach bare C, can still shut the face, so that is no sign of stability either. CuO leaves as fast as its vapour pressure in the model allows at 600 to 650 °C in RPBE. That rate is an upper bound, and the pressure can be several powers of ten off, so any etching, onset or end of growth there is unsure. Such swings need the model's uniform layer, and may not be real. Near or below the simulated amounts of O*, DFT's layers rebuild the face or react, so their saturation is unsure, and a real face may go on reacting.", "r²SCAN+rVV10": 448.0}, {"member": "[Cu(Me-amd)]2", "note": "The model keeps such atoms on top, for another dose to remove, so a real film may be less pure, or that solid. As the precursor lands, a ligand already lets go of much of its hold on the metal, so its binding includes that, and its first barriers aren't those of the whole molecule. Whether a search finds such a form is partly chance, and can make similar precursors' binding differ by over 2 eV. The precursor's carbon has no sink in the model's main runs, so any that stays shuts the face, and limits the growth by assumption. A lack of deposition by the precursor alone, or a window's upper end, is therefore no sign that it's stable. Only bare C atoms and chains become graphite, so any other fragments can jam the face, and delay that by over 100 K. CuO leaves as fast as its vapour pressure in the model allows at 600 to 650 °C in RPBE. That rate is an upper bound, and the pressure can be several powers of ten off, so any etching, onset or end of growth there is unsure. Near or below the simulated amounts of O*, DFT's layers rebuild the face or react, so their saturation is unsure, and a real face may go on reacting.", "rev-vdW-DF2": 373.0, "r²SCAN+rVV10": 348.0, "optB88-vdW": 373.0, "RPBE": 698.0}, {"member": "[Cu(iPr-amd)]2", "note": "None up to 923 K in RPBE. With shared crowding, none. The cycles already deposit from 398 K in rev-vdW-DF2 (solid C) and 448 K in optB88-vdW (solid C), and only the favouring of that solid keeps this from counting. How much of it would form wasn't calculated. As the precursor lands, a ligand already lets go of much of its hold on the metal, so its binding includes that, and its first barriers aren't those of the whole molecule. Whether a search finds such a form is partly chance, and can make similar precursors' binding differ by over 2 eV. The precursor's carbon has no sink in the model's main runs, so any that stays shuts the face, and limits the growth by assumption. A lack of deposition by the precursor alone, or a window's upper end, is therefore no sign that it's stable. In the other limit, if its carbon can also become graphite with no barrier, which may be too easy, the precursor alone first goes on depositing at 50 °C in rev-vdW-DF2. Only bare C atoms and chains become graphite, so any other fragments can jam the face, and delay that by over 100 K. CuO leaves as fast as its vapour pressure in the model allows at 600 to 650 °C in RPBE. That rate is an upper bound, and the pressure can be several powers of ten off, so any etching, onset or end of growth there is unsure. Near or below the simulated amounts of O*, DFT's layers rebuild the face or react, so their saturation is unsure, and a real face may go on reacting.", "rev-vdW-DF2": 448.0, "r²SCAN+rVV10": 348.0, "optB88-vdW": 498.0}]}, {"quantity": "the lowest temperature at which the precursor by itself goes on depositing its metal, or a carbide, nitride, oxide or phosphide of it, in K", "methods_and_checks": ["Our own mean-field simulations of thermal ALD on one face of the film, every 25 °C from 50 to 650 °C, with rate constants from plane-wave DFT: rev-vdW-DF2's structures and vibrations, and each functional's single points. Doses are 10 Pa of the precursor for 2 s and 100 Pa of each co-reactant for 10 s. optB88-vdW is close kin to rev-vdW-DF2, and RPBE has no dispersion, which can give a molecule a false barrier to landing. The model has only the film's own surface and buries free carbon only where a quantity says so, so it can miss the decomposition that ends a real window. It assumes that by-products never return, so that an uphill cycle can run, that a dose of Si or B limits itself, and that just one layer of a compound film can react in a cycle, and mixes freely. It also assumes that H and a co-reactant's own species don't crowd the precursor's, though in DFT's layers they do. Many windows rest on that, so a note gives rev-vdW-DF2's value with shared crowding where it differs. Each cycle has its own list of steps, whose choice can change a carbon-bearing precursor's growth hundreds of times, and decide whether there is any. A full layer can jam, since a step's products need their whole size in it, which can give a false lack of growth. Growth counts as the film's where it's near its composition, the precursor doesn't go on depositing with its residues, and no one foreign solid stays favoured, with over one atom a nm² of its foreign elements on the face, through all the doses (in unlimited growth, the precursor's) of the last cycle, or of most of the last ones where they swing. One usually is after some dose, so a real film may be impure. Growth doesn't count as self-limited where a longer dose of the precursor, or of a co-reactant with Al or Zn, was found to raise the deposit steeply, to several layers. All four functionals put every checked deposition from a halide, a carbonyl or RuO4 too far uphill, by about half of its enthalpy's mean size, so a lack of growth, or etching, may be false even where they agree. This model missed our pass mark against published processes (70% of each outcome right, and temperatures within 50 K, better than guessing their median and 75% in order). So did an earlier version, whose cases guided its changes. It ran at its own doses, on flat faces, and is fitted to no case, but wasn't built blind to any. Growth counted, self-limited or not, at any temperature that the paper tried, unless one foreign solid stayed favoured. The figures are rev-vdW-DF2's. Its new cases are too few for a pass. Of 6 processes that grew the metal, it grew it in 3, but all of those are just old cases with one more dose. In 6 that grew an oxide or a nitride, it grew no metal, but nothing else either. For 7 precursors, its temperatures of decomposition were a mean 219 K from the published ones (42% of the absolute temperature; +162 K with its sign), or 120 K (23%; +40 K) if their carbon can become graphite, against 85 K for guessing their median. Many of the published ones are only upper bounds, and one is disputed. On the old cases, which are no test of the changes, it grew the metal in 19 of the 24 that did (RPBE in 4, and rev-vdW-DF2 in 2 if every adsorbate crowds every other), and wrongly in 3 of the 11 that didn't. It was off by 78 K (16%; +58 K) in 18 lowest reported temperatures of growth, against 47 K for guessing, and by 267 K (50%; +255 K) in 8 of decomposition, or 126 K (24%; +37 K) with graphite, against 86 K. Temperatures outside 50 to 650 °C count as those ends, and without graphite 9 of the 15 precursors didn't decompose below 650 °C. Most of the processes that grew the metal burn the ligands of Ru, Rh or Ir, and none confirms the model's growth from a chloride, or of a silicide or an aluminide. The model also missed our pass mark on published processes for Co, Cu, Ni, Pt, W and four nitrides, with no silicide or aluminide among them. They were listed beforehand, but the model was then changed after runs on closely related cycles, and a few weren't calculated. In rev-vdW-DF2 it grew the metal in 13 of 15 that did (7 if every adsorbate crowds every other, and 4 in RPBE), though two of those were only a Cu precursor's own decomposition. The count stayed at 13 until more of nitrogen's steps were added, which made it 14, but that came after these results had been seen, so the gain is no test. It grew the metal in just 2 of 12 more that had been set aside as poorer tests. It grew a conducting nitride in 2 of 10 that did, and only from 450 °C. Of 28 that gave an oxide, another nitride or nothing, it wrongly grew the conductor in 11 (4 with that crowding), and nothing in 14. With O₂ or O₃ as the only co-reactant, all 12 processes of Co, Cu, Ni and W really gave oxides, but it gave the metal in 7. It was off by a mean 122 K (23% of the absolute temperature; +89 K with its sign) in 11 lowest reported temperatures of growth, most of all on the nitrides, against 79 K for guessing their median. In 11 temperatures of decomposition, many only bounds and none on Cu or Ni, it was off by 264 K (51%; +264 K), or 135 K (26%; +84 K) with graphite, against 66 K. Those figures count as 650 °C the 2 that didn't grow below that, and the 7 that didn't decompose (1 with graphite)."], "members": [{"member": "Cu(P(CH3)3)(acac)", "note": "No temperature can be given in RPBE. Perhaps lower in rev-vdW-DF2, r²SCAN+rVV10 and optB88-vdW. The precursor's carbon has no sink in the model's main runs, so any that stays shuts the face, and limits the growth by assumption. A lack of deposition by the precursor alone, or a window's upper end, is therefore no sign that it's stable. In the other limit, if its carbon can also become graphite with no barrier, which may be too easy, the precursor alone first goes on depositing at 50 °C in rev-vdW-DF2. Only bare C atoms and chains become graphite, so any other fragments can jam the face, and delay that by over 100 K. Near or below the simulated amounts of O*, DFT's layers rebuild the face or react, so their saturation is unsure, and a real face may go on reacting.", "rev-vdW-DF2": 323.0, "r²SCAN+rVV10": 323.0, "optB88-vdW": 323.0}, {"member": "Cu(P(CH3)3)Cp", "note": "No temperature can be given in rev-vdW-DF2, r²SCAN+rVV10, optB88-vdW and RPBE. As the precursor lands, a ligand already lets go of much of its hold on the metal, so its binding includes that, and its first barriers aren't those of the whole molecule. Whether a search finds such a form is partly chance, and can make similar precursors' binding differ by over 2 eV. The precursor's carbon has no sink in the model's main runs, so any that stays shuts the face, and limits the growth by assumption. A lack of deposition by the precursor alone, or a window's upper end, is therefore no sign that it's stable. In the other limit, if its carbon can also become graphite with no barrier, which may be too easy, the precursor alone first goes on depositing at 400 °C in rev-vdW-DF2. Only bare C atoms and chains become graphite, so any other fragments can jam the face, and delay that by over 100 K."}, {"member": "Cu(acac)2", "note": "No temperature can be given in RPBE. With shared crowding, none. At 300 to 325 °C in rev-vdW-DF2; 300 to 350 °C in r²SCAN+rVV10; 325 to 350 °C in optB88-vdW the deposit rises in step with the precursor's dose, though the precursor alone deposits almost nothing. That run has only the shared steps, and may crowd the precursor's own O, N or Si differently, so either result may be false. As the precursor lands, a ligand already lets go of much of its hold on the metal, so its binding includes that, and its first barriers aren't those of the whole molecule. Whether a search finds such a form is partly chance, and can make similar precursors' binding differ by over 2 eV. The precursor's carbon has no sink in the model's main runs, so any that stays shuts the face, and limits the growth by assumption. A lack of deposition by the precursor alone, or a window's upper end, is therefore no sign that it's stable. In the other limit, if its carbon can also become graphite with no barrier, which may be too easy, the precursor alone first goes on depositing at 450 °C in rev-vdW-DF2. Only bare C atoms and chains become graphite, so any other fragments can jam the face, and delay that by over 100 K. Near or below the simulated amounts of O*, DFT's layers rebuild the face or react, so their saturation is unsure, and a real face may go on reacting.", "rev-vdW-DF2": 923.0, "r²SCAN+rVV10": 923.0, "optB88-vdW": 923.0}, {"member": "Cu(dmap)2", "note": "No temperature can be given in RPBE. Perhaps lower in rev-vdW-DF2, r²SCAN+rVV10 and optB88-vdW. As the precursor lands, a ligand already lets go of much of its hold on the metal, so its binding includes that, and its first barriers aren't those of the whole molecule. Whether a search finds such a form is partly chance, and can make similar precursors' binding differ by over 2 eV. The precursor's carbon has no sink in the model's main runs, so any that stays shuts the face, and limits the growth by assumption. A lack of deposition by the precursor alone, or a window's upper end, is therefore no sign that it's stable. In the other limit, if its carbon can also become graphite with no barrier, which may be too easy, the precursor alone first goes on depositing at 50 °C in rev-vdW-DF2. Only bare C atoms and chains become graphite, so any other fragments can jam the face, and delay that by over 100 K. Near or below the simulated amounts of O*, DFT's layers rebuild the face or react, so their saturation is unsure, and a real face may go on reacting.", "rev-vdW-DF2": 323.0, "r²SCAN+rVV10": 323.0, "optB88-vdW": 323.0}, {"member": "Cu(hfac)(cod)", "note": "No temperature can be given in RPBE. Perhaps lower in rev-vdW-DF2, r²SCAN+rVV10 and optB88-vdW. As the precursor lands, a ligand already lets go of much of its hold on the metal, so its binding includes that, and its first barriers aren't those of the whole molecule. Whether a search finds such a form is partly chance, and can make similar precursors' binding differ by over 2 eV. The precursor's carbon has no sink in the model's main runs, so any that stays shuts the face, and limits the growth by assumption. A lack of deposition by the precursor alone, or a window's upper end, is therefore no sign that it's stable. In the other limit, if its carbon can also become graphite with no barrier, which may be too easy, the precursor alone first goes on depositing at 50 °C in rev-vdW-DF2. Only bare C atoms and chains become graphite, so any other fragments can jam the face, and delay that by over 100 K. Near or below the simulated amounts of O*, DFT's layers rebuild the face or react, so their saturation is unsure, and a real face may go on reacting.", "rev-vdW-DF2": 323.0, "r²SCAN+rVV10": 323.0, "optB88-vdW": 323.0}, {"member": "Cu(hfac)(vtms)", "note": "No temperature can be given in rev-vdW-DF2, r²SCAN+rVV10, optB88-vdW and RPBE. The precursor's carbon has no sink in the model's main runs, so any that stays shuts the face, and limits the growth by assumption. A lack of deposition by the precursor alone, or a window's upper end, is therefore no sign that it's stable. In the other limit, if its carbon can also become graphite with no barrier, which may be too easy, the precursor alone still stops up to 650 °C in rev-vdW-DF2. Other residues, or fragments that don't reach bare C, can still shut the face, so that is no sign of stability either. Near or below the simulated amounts of O*, DFT's layers rebuild the face or react, so their saturation is unsure, and a real face may go on reacting."}, {"member": "Cu(hfac)2", "note": "No temperature can be given in rev-vdW-DF2, r²SCAN+rVV10, optB88-vdW and RPBE. As the precursor lands, a ligand already lets go of much of its hold on the metal, so its binding includes that, and its first barriers aren't those of the whole molecule. Whether a search finds such a form is partly chance, and can make similar precursors' binding differ by over 2 eV. The precursor's carbon has no sink in the model's main runs, so any that stays shuts the face, and limits the growth by assumption. A lack of deposition by the precursor alone, or a window's upper end, is therefore no sign that it's stable. In the other limit, if its carbon can also become graphite with no barrier, which may be too easy, the precursor alone still stops up to 650 °C in rev-vdW-DF2. Other residues, or fragments that don't reach bare C, can still shut the face, so that is no sign of stability either. Near or below the simulated amounts of O*, DFT's layers rebuild the face or react, so their saturation is unsure, and a real face may go on reacting."}, {"member": "[Cu(Me-amd)]2", "note": "As the precursor lands, a ligand already lets go of much of its hold on the metal, so its binding includes that, and its first barriers aren't those of the whole molecule. Whether a search finds such a form is partly chance, and can make similar precursors' binding differ by over 2 eV. The precursor's carbon has no sink in the model's main runs, so any that stays shuts the face, and limits the growth by assumption. A lack of deposition by the precursor alone, or a window's upper end, is therefore no sign that it's stable. Only bare C atoms and chains become graphite, so any other fragments can jam the face, and delay that by over 100 K.", "rev-vdW-DF2": 398.0, "r²SCAN+rVV10": 348.0, "optB88-vdW": 398.0, "RPBE": 698.0}, {"member": "[Cu(iPr-amd)]2", "note": "No temperature can be given in RPBE. Perhaps lower in rev-vdW-DF2, r²SCAN+rVV10 and optB88-vdW. As the precursor lands, a ligand already lets go of much of its hold on the metal, so its binding includes that, and its first barriers aren't those of the whole molecule. Whether a search finds such a form is partly chance, and can make similar precursors' binding differ by over 2 eV. The precursor's carbon has no sink in the model's main runs, so any that stays shuts the face, and limits the growth by assumption. A lack of deposition by the precursor alone, or a window's upper end, is therefore no sign that it's stable. In the other limit, if its carbon can also become graphite with no barrier, which may be too easy, the precursor alone first goes on depositing at 50 °C in rev-vdW-DF2. Only bare C atoms and chains become graphite, so any other fragments can jam the face, and delay that by over 100 K.", "rev-vdW-DF2": 323.0, "r²SCAN+rVV10": 323.0, "optB88-vdW": 323.0}], "agreement": {"margin": 25.0, "all methods but RPBE": {"on_each_member's_sign": {"agree": 6, "disagree": 0}, "on_each_pair's_order": {"agree": 5, "disagree": 0, "too_close_to_tell": 10}}, "all methods": {"on_each_member's_sign": {"agree": 6, "disagree": 0}, "on_each_pair's_order": {"agree": 5, "disagree": 0, "too_close_to_tell": 10}}, "r²SCAN+rVV10 against rev-vdW-DF2": {"on_each_member's_sign": {"agree": 6, "disagree": 0}, "on_each_pair's_order": {"agree": 5, "disagree": 0, "too_close_to_tell": 10}, "mean_difference": -8.33, "mean_absolute_difference_as_percent_of_the_mean_size": 1.9, "mean_absolute_difference_in_changes_between_members_as_percent_of_their_mean_size": 7.8}, "optB88-vdW against rev-vdW-DF2": {"on_each_member's_sign": {"agree": 6, "disagree": 0}, "on_each_pair's_order": {"agree": 9, "disagree": 0, "too_close_to_tell": 6}, "mean_difference": 0.0, "mean_absolute_difference_as_percent_of_the_mean_size": 0.0, "mean_absolute_difference_in_changes_between_members_as_percent_of_their_mean_size": 0.0}}}, {"quantity": "the lowest temperature at which one dose of the precursor by itself leaves a C atom a nm² in broken ligands, in K", "methods_and_checks": ["Our own mean-field simulations of thermal ALD on one face of the film, every 25 °C from 50 to 650 °C, with rate constants from plane-wave DFT: rev-vdW-DF2's structures and vibrations, and each functional's single points. Doses are 10 Pa of the precursor for 2 s and 100 Pa of each co-reactant for 10 s. optB88-vdW is close kin to rev-vdW-DF2, and RPBE has no dispersion, which can give a molecule a false barrier to landing. The model has only the film's own surface and buries free carbon only where a quantity says so, so it can miss the decomposition that ends a real window. It assumes that by-products never return, so that an uphill cycle can run, that a dose of Si or B limits itself, and that just one layer of a compound film can react in a cycle, and mixes freely. It also assumes that H and a co-reactant's own species don't crowd the precursor's, though in DFT's layers they do. Many windows rest on that, so a note gives rev-vdW-DF2's value with shared crowding where it differs. Each cycle has its own list of steps, whose choice can change a carbon-bearing precursor's growth hundreds of times, and decide whether there is any. A full layer can jam, since a step's products need their whole size in it, which can give a false lack of growth. Growth counts as the film's where it's near its composition, the precursor doesn't go on depositing with its residues, and no one foreign solid stays favoured, with over one atom a nm² of its foreign elements on the face, through all the doses (in unlimited growth, the precursor's) of the last cycle, or of most of the last ones where they swing. One usually is after some dose, so a real film may be impure. Growth doesn't count as self-limited where a longer dose of the precursor, or of a co-reactant with Al or Zn, was found to raise the deposit steeply, to several layers. All four functionals put every checked deposition from a halide, a carbonyl or RuO4 too far uphill, by about half of its enthalpy's mean size, so a lack of growth, or etching, may be false even where they agree. This model missed our pass mark against published processes (70% of each outcome right, and temperatures within 50 K, better than guessing their median and 75% in order). So did an earlier version, whose cases guided its changes. It ran at its own doses, on flat faces, and is fitted to no case, but wasn't built blind to any. Growth counted, self-limited or not, at any temperature that the paper tried, unless one foreign solid stayed favoured. The figures are rev-vdW-DF2's. Its new cases are too few for a pass. Of 6 processes that grew the metal, it grew it in 3, but all of those are just old cases with one more dose. In 6 that grew an oxide or a nitride, it grew no metal, but nothing else either. For 7 precursors, its temperatures of decomposition were a mean 219 K from the published ones (42% of the absolute temperature; +162 K with its sign), or 120 K (23%; +40 K) if their carbon can become graphite, against 85 K for guessing their median. Many of the published ones are only upper bounds, and one is disputed. On the old cases, which are no test of the changes, it grew the metal in 19 of the 24 that did (RPBE in 4, and rev-vdW-DF2 in 2 if every adsorbate crowds every other), and wrongly in 3 of the 11 that didn't. It was off by 78 K (16%; +58 K) in 18 lowest reported temperatures of growth, against 47 K for guessing, and by 267 K (50%; +255 K) in 8 of decomposition, or 126 K (24%; +37 K) with graphite, against 86 K. Temperatures outside 50 to 650 °C count as those ends, and without graphite 9 of the 15 precursors didn't decompose below 650 °C. Most of the processes that grew the metal burn the ligands of Ru, Rh or Ir, and none confirms the model's growth from a chloride, or of a silicide or an aluminide. The model also missed our pass mark on published processes for Co, Cu, Ni, Pt, W and four nitrides, with no silicide or aluminide among them. They were listed beforehand, but the model was then changed after runs on closely related cycles, and a few weren't calculated. In rev-vdW-DF2 it grew the metal in 13 of 15 that did (7 if every adsorbate crowds every other, and 4 in RPBE), though two of those were only a Cu precursor's own decomposition. The count stayed at 13 until more of nitrogen's steps were added, which made it 14, but that came after these results had been seen, so the gain is no test. It grew the metal in just 2 of 12 more that had been set aside as poorer tests. It grew a conducting nitride in 2 of 10 that did, and only from 450 °C. Of 28 that gave an oxide, another nitride or nothing, it wrongly grew the conductor in 11 (4 with that crowding), and nothing in 14. With O₂ or O₃ as the only co-reactant, all 12 processes of Co, Cu, Ni and W really gave oxides, but it gave the metal in 7. It was off by a mean 122 K (23% of the absolute temperature; +89 K with its sign) in 11 lowest reported temperatures of growth, most of all on the nitrides, against 79 K for guessing their median. In 11 temperatures of decomposition, many only bounds and none on Cu or Ni, it was off by 264 K (51%; +264 K), or 135 K (26%; +84 K) with graphite, against 66 K. Those figures count as 650 °C the 2 that didn't grow below that, and the 7 that didn't decompose (1 with graphite)."], "members": [{"member": "Cu(P(CH3)3)(acac)", "note": "None up to 923 K in RPBE. Perhaps lower in r²SCAN+rVV10. The precursor's carbon has no sink in the model's main runs, so any that stays shuts the face, and limits the growth by assumption. A lack of deposition by the precursor alone, or a window's upper end, is therefore no sign that it's stable. In the other limit, if its carbon can also become graphite with no barrier, which may be too easy, the precursor alone first goes on depositing at 50 °C in rev-vdW-DF2. Only bare C atoms and chains become graphite, so any other fragments can jam the face, and delay that by over 100 K. Near or below the simulated amounts of O*, DFT's layers rebuild the face or react, so their saturation is unsure, and a real face may go on reacting.", "rev-vdW-DF2": 398.0, "r²SCAN+rVV10": 323.0, "optB88-vdW": 448.0}, {"member": "Cu(P(CH3)3)Cp", "note": "None up to 923 K in RPBE. As the precursor lands, a ligand already lets go of much of its hold on the metal, so its binding includes that, and its first barriers aren't those of the whole molecule. Whether a search finds such a form is partly chance, and can make similar precursors' binding differ by over 2 eV. The precursor's carbon has no sink in the model's main runs, so any that stays shuts the face, and limits the growth by assumption. A lack of deposition by the precursor alone, or a window's upper end, is therefore no sign that it's stable. In the other limit, if its carbon can also become graphite with no barrier, which may be too easy, the precursor alone first goes on depositing at 400 °C in rev-vdW-DF2. Only bare C atoms and chains become graphite, so any other fragments can jam the face, and delay that by over 100 K.", "rev-vdW-DF2": 598.0, "r²SCAN+rVV10": 598.0}, {"member": "Cu(acac)2", "note": "None up to 923 K in RPBE. Perhaps lower in r²SCAN+rVV10. At 300 to 325 °C in rev-vdW-DF2; 300 to 350 °C in r²SCAN+rVV10; 325 to 350 °C in optB88-vdW the deposit rises in step with the precursor's dose, though the precursor alone deposits almost nothing. That run has only the shared steps, and may crowd the precursor's own O, N or Si differently, so either result may be false. As the precursor lands, a ligand already lets go of much of its hold on the metal, so its binding includes that, and its first barriers aren't those of the whole molecule. Whether a search finds such a form is partly chance, and can make similar precursors' binding differ by over 2 eV. The precursor's carbon has no sink in the model's main runs, so any that stays shuts the face, and limits the growth by assumption. A lack of deposition by the precursor alone, or a window's upper end, is therefore no sign that it's stable. In the other limit, if its carbon can also become graphite with no barrier, which may be too easy, the precursor alone first goes on depositing at 450 °C in rev-vdW-DF2. Only bare C atoms and chains become graphite, so any other fragments can jam the face, and delay that by over 100 K. Near or below the simulated amounts of O*, DFT's layers rebuild the face or react, so their saturation is unsure, and a real face may go on reacting.", "rev-vdW-DF2": 398.0, "r²SCAN+rVV10": 323.0, "optB88-vdW": 448.0}, {"member": "Cu(dmap)2", "note": "None up to 923 K in rev-vdW-DF2, optB88-vdW and RPBE. As the precursor lands, a ligand already lets go of much of its hold on the metal, so its binding includes that, and its first barriers aren't those of the whole molecule. Whether a search finds such a form is partly chance, and can make similar precursors' binding differ by over 2 eV. The precursor's carbon has no sink in the model's main runs, so any that stays shuts the face, and limits the growth by assumption. A lack of deposition by the precursor alone, or a window's upper end, is therefore no sign that it's stable. In the other limit, if its carbon can also become graphite with no barrier, which may be too easy, the precursor alone first goes on depositing at 50 °C in rev-vdW-DF2. Only bare C atoms and chains become graphite, so any other fragments can jam the face, and delay that by over 100 K. Near or below the simulated amounts of O*, DFT's layers rebuild the face or react, so their saturation is unsure, and a real face may go on reacting.", "r²SCAN+rVV10": 698.0}, {"member": "Cu(hfac)(cod)", "note": "None up to 923 K in RPBE. As the precursor lands, a ligand already lets go of much of its hold on the metal, so its binding includes that, and its first barriers aren't those of the whole molecule. Whether a search finds such a form is partly chance, and can make similar precursors' binding differ by over 2 eV. The precursor's carbon has no sink in the model's main runs, so any that stays shuts the face, and limits the growth by assumption. A lack of deposition by the precursor alone, or a window's upper end, is therefore no sign that it's stable. In the other limit, if its carbon can also become graphite with no barrier, which may be too easy, the precursor alone first goes on depositing at 50 °C in rev-vdW-DF2. Only bare C atoms and chains become graphite, so any other fragments can jam the face, and delay that by over 100 K. Near or below the simulated amounts of O*, DFT's layers rebuild the face or react, so their saturation is unsure, and a real face may go on reacting.", "rev-vdW-DF2": 373.0, "r²SCAN+rVV10": 348.0, "optB88-vdW": 398.0}, {"member": "Cu(hfac)(vtms)", "note": "None up to 923 K in RPBE. The precursor's carbon has no sink in the model's main runs, so any that stays shuts the face, and limits the growth by assumption. A lack of deposition by the precursor alone, or a window's upper end, is therefore no sign that it's stable. In the other limit, if its carbon can also become graphite with no barrier, which may be too easy, the precursor alone still stops up to 650 °C in rev-vdW-DF2. Other residues, or fragments that don't reach bare C, can still shut the face, so that is no sign of stability either. Near or below the simulated amounts of O*, DFT's layers rebuild the face or react, so their saturation is unsure, and a real face may go on reacting.", "rev-vdW-DF2": 373.0, "r²SCAN+rVV10": 348.0, "optB88-vdW": 398.0}, {"member": "Cu(hfac)2", "note": "None up to 923 K in RPBE. As the precursor lands, a ligand already lets go of much of its hold on the metal, so its binding includes that, and its first barriers aren't those of the whole molecule. Whether a search finds such a form is partly chance, and can make similar precursors' binding differ by over 2 eV. The precursor's carbon has no sink in the model's main runs, so any that stays shuts the face, and limits the growth by assumption. A lack of deposition by the precursor alone, or a window's upper end, is therefore no sign that it's stable. In the other limit, if its carbon can also become graphite with no barrier, which may be too easy, the precursor alone still stops up to 650 °C in rev-vdW-DF2. Other residues, or fragments that don't reach bare C, can still shut the face, so that is no sign of stability either. Near or below the simulated amounts of O*, DFT's layers rebuild the face or react, so their saturation is unsure, and a real face may go on reacting.", "rev-vdW-DF2": 373.0, "r²SCAN+rVV10": 373.0, "optB88-vdW": 398.0}, {"member": "[Cu(Me-amd)]2", "note": "None up to 923 K in RPBE. As the precursor lands, a ligand already lets go of much of its hold on the metal, so its binding includes that, and its first barriers aren't those of the whole molecule. Whether a search finds such a form is partly chance, and can make similar precursors' binding differ by over 2 eV. The precursor's carbon has no sink in the model's main runs, so any that stays shuts the face, and limits the growth by assumption. A lack of deposition by the precursor alone, or a window's upper end, is therefore no sign that it's stable. Only bare C atoms and chains become graphite, so any other fragments can jam the face, and delay that by over 100 K.", "rev-vdW-DF2": 398.0, "r²SCAN+rVV10": 423.0, "optB88-vdW": 698.0}, {"member": "[Cu(iPr-amd)]2", "note": "Perhaps lower in rev-vdW-DF2 and r²SCAN+rVV10. As the precursor lands, a ligand already lets go of much of its hold on the metal, so its binding includes that, and its first barriers aren't those of the whole molecule. Whether a search finds such a form is partly chance, and can make similar precursors' binding differ by over 2 eV. The precursor's carbon has no sink in the model's main runs, so any that stays shuts the face, and limits the growth by assumption. A lack of deposition by the precursor alone, or a window's upper end, is therefore no sign that it's stable. In the other limit, if its carbon can also become graphite with no barrier, which may be too easy, the precursor alone first goes on depositing at 50 °C in rev-vdW-DF2. Only bare C atoms and chains become graphite, so any other fragments can jam the face, and delay that by over 100 K.", "rev-vdW-DF2": 323.0, "r²SCAN+rVV10": 323.0, "optB88-vdW": 348.0, "RPBE": 723.0}]}, {"quantity": "the lowest temperature at which the precursor by itself goes on depositing if its carbon can also become graphite with no barrier, in K", "methods_and_checks": ["Our own mean-field simulations of thermal ALD on one face of the film, every 25 °C from 50 to 650 °C, with rate constants from plane-wave DFT: rev-vdW-DF2's structures and vibrations, and each functional's single points. Doses are 10 Pa of the precursor for 2 s and 100 Pa of each co-reactant for 10 s. optB88-vdW is close kin to rev-vdW-DF2, and RPBE has no dispersion, which can give a molecule a false barrier to landing. The model has only the film's own surface and buries free carbon only where a quantity says so, so it can miss the decomposition that ends a real window. It assumes that by-products never return, so that an uphill cycle can run, that a dose of Si or B limits itself, and that just one layer of a compound film can react in a cycle, and mixes freely. It also assumes that H and a co-reactant's own species don't crowd the precursor's, though in DFT's layers they do. Many windows rest on that, so a note gives rev-vdW-DF2's value with shared crowding where it differs. Each cycle has its own list of steps, whose choice can change a carbon-bearing precursor's growth hundreds of times, and decide whether there is any. A full layer can jam, since a step's products need their whole size in it, which can give a false lack of growth. Growth counts as the film's where it's near its composition, the precursor doesn't go on depositing with its residues, and no one foreign solid stays favoured, with over one atom a nm² of its foreign elements on the face, through all the doses (in unlimited growth, the precursor's) of the last cycle, or of most of the last ones where they swing. One usually is after some dose, so a real film may be impure. Growth doesn't count as self-limited where a longer dose of the precursor, or of a co-reactant with Al or Zn, was found to raise the deposit steeply, to several layers. All four functionals put every checked deposition from a halide, a carbonyl or RuO4 too far uphill, by about half of its enthalpy's mean size, so a lack of growth, or etching, may be false even where they agree. This model missed our pass mark against published processes (70% of each outcome right, and temperatures within 50 K, better than guessing their median and 75% in order). So did an earlier version, whose cases guided its changes. It ran at its own doses, on flat faces, and is fitted to no case, but wasn't built blind to any. Growth counted, self-limited or not, at any temperature that the paper tried, unless one foreign solid stayed favoured. The figures are rev-vdW-DF2's. Its new cases are too few for a pass. Of 6 processes that grew the metal, it grew it in 3, but all of those are just old cases with one more dose. In 6 that grew an oxide or a nitride, it grew no metal, but nothing else either. For 7 precursors, its temperatures of decomposition were a mean 219 K from the published ones (42% of the absolute temperature; +162 K with its sign), or 120 K (23%; +40 K) if their carbon can become graphite, against 85 K for guessing their median. Many of the published ones are only upper bounds, and one is disputed. On the old cases, which are no test of the changes, it grew the metal in 19 of the 24 that did (RPBE in 4, and rev-vdW-DF2 in 2 if every adsorbate crowds every other), and wrongly in 3 of the 11 that didn't. It was off by 78 K (16%; +58 K) in 18 lowest reported temperatures of growth, against 47 K for guessing, and by 267 K (50%; +255 K) in 8 of decomposition, or 126 K (24%; +37 K) with graphite, against 86 K. Temperatures outside 50 to 650 °C count as those ends, and without graphite 9 of the 15 precursors didn't decompose below 650 °C. Most of the processes that grew the metal burn the ligands of Ru, Rh or Ir, and none confirms the model's growth from a chloride, or of a silicide or an aluminide. The model also missed our pass mark on published processes for Co, Cu, Ni, Pt, W and four nitrides, with no silicide or aluminide among them. They were listed beforehand, but the model was then changed after runs on closely related cycles, and a few weren't calculated. In rev-vdW-DF2 it grew the metal in 13 of 15 that did (7 if every adsorbate crowds every other, and 4 in RPBE), though two of those were only a Cu precursor's own decomposition. The count stayed at 13 until more of nitrogen's steps were added, which made it 14, but that came after these results had been seen, so the gain is no test. It grew the metal in just 2 of 12 more that had been set aside as poorer tests. It grew a conducting nitride in 2 of 10 that did, and only from 450 °C. Of 28 that gave an oxide, another nitride or nothing, it wrongly grew the conductor in 11 (4 with that crowding), and nothing in 14. With O₂ or O₃ as the only co-reactant, all 12 processes of Co, Cu, Ni and W really gave oxides, but it gave the metal in 7. It was off by a mean 122 K (23% of the absolute temperature; +89 K with its sign) in 11 lowest reported temperatures of growth, most of all on the nitrides, against 79 K for guessing their median. In 11 temperatures of decomposition, many only bounds and none on Cu or Ni, it was off by 264 K (51%; +264 K), or 135 K (26%; +84 K) with graphite, against 66 K. Those figures count as 650 °C the 2 that didn't grow below that, and the 7 that didn't decompose (1 with graphite)."], "members": [{"member": "Cu(P(CH3)3)(acac)", "note": "No temperature can be given in RPBE. Perhaps lower in rev-vdW-DF2, r²SCAN+rVV10 and optB88-vdW. The precursor's carbon has no sink in the model's main runs, so any that stays shuts the face, and limits the growth by assumption. A lack of deposition by the precursor alone, or a window's upper end, is therefore no sign that it's stable. In the other limit, if its carbon can also become graphite with no barrier, which may be too easy, the precursor alone first goes on depositing at 50 °C in rev-vdW-DF2. Only bare C atoms and chains become graphite, so any other fragments can jam the face, and delay that by over 100 K. Near or below the simulated amounts of O*, DFT's layers rebuild the face or react, so their saturation is unsure, and a real face may go on reacting.", "rev-vdW-DF2": 323.0, "r²SCAN+rVV10": 323.0, "optB88-vdW": 323.0}, {"member": "Cu(P(CH3)3)Cp", "note": "No temperature can be given in RPBE. With shared crowding, 698 K. As the precursor lands, a ligand already lets go of much of its hold on the metal, so its binding includes that, and its first barriers aren't those of the whole molecule. Whether a search finds such a form is partly chance, and can make similar precursors' binding differ by over 2 eV. The precursor's carbon has no sink in the model's main runs, so any that stays shuts the face, and limits the growth by assumption. A lack of deposition by the precursor alone, or a window's upper end, is therefore no sign that it's stable. In the other limit, if its carbon can also become graphite with no barrier, which may be too easy, the precursor alone first goes on depositing at 400 °C in rev-vdW-DF2. Only bare C atoms and chains become graphite, so any other fragments can jam the face, and delay that by over 100 K.", "rev-vdW-DF2": 673.0, "r²SCAN+rVV10": 673.0, "optB88-vdW": 673.0}, {"member": "Cu(acac)2", "note": "No temperature can be given in RPBE. With shared crowding, 748 K. At 300 to 325 °C in rev-vdW-DF2; 300 to 350 °C in r²SCAN+rVV10; 325 to 350 °C in optB88-vdW the deposit rises in step with the precursor's dose, though the precursor alone deposits almost nothing. That run has only the shared steps, and may crowd the precursor's own O, N or Si differently, so either result may be false. As the precursor lands, a ligand already lets go of much of its hold on the metal, so its binding includes that, and its first barriers aren't those of the whole molecule. Whether a search finds such a form is partly chance, and can make similar precursors' binding differ by over 2 eV. The precursor's carbon has no sink in the model's main runs, so any that stays shuts the face, and limits the growth by assumption. A lack of deposition by the precursor alone, or a window's upper end, is therefore no sign that it's stable. In the other limit, if its carbon can also become graphite with no barrier, which may be too easy, the precursor alone first goes on depositing at 450 °C in rev-vdW-DF2. Only bare C atoms and chains become graphite, so any other fragments can jam the face, and delay that by over 100 K. Near or below the simulated amounts of O*, DFT's layers rebuild the face or react, so their saturation is unsure, and a real face may go on reacting.", "rev-vdW-DF2": 723.0, "r²SCAN+rVV10": 723.0, "optB88-vdW": 723.0}, {"member": "Cu(dmap)2", "note": "No temperature can be given in RPBE. Perhaps lower in rev-vdW-DF2, r²SCAN+rVV10 and optB88-vdW. As the precursor lands, a ligand already lets go of much of its hold on the metal, so its binding includes that, and its first barriers aren't those of the whole molecule. Whether a search finds such a form is partly chance, and can make similar precursors' binding differ by over 2 eV. The precursor's carbon has no sink in the model's main runs, so any that stays shuts the face, and limits the growth by assumption. A lack of deposition by the precursor alone, or a window's upper end, is therefore no sign that it's stable. In the other limit, if its carbon can also become graphite with no barrier, which may be too easy, the precursor alone first goes on depositing at 50 °C in rev-vdW-DF2. Only bare C atoms and chains become graphite, so any other fragments can jam the face, and delay that by over 100 K. Near or below the simulated amounts of O*, DFT's layers rebuild the face or react, so their saturation is unsure, and a real face may go on reacting.", "rev-vdW-DF2": 323.0, "r²SCAN+rVV10": 323.0, "optB88-vdW": 323.0}, {"member": "Cu(hfac)(cod)", "note": "No temperature can be given in RPBE. Perhaps lower in rev-vdW-DF2, r²SCAN+rVV10 and optB88-vdW. As the precursor lands, a ligand already lets go of much of its hold on the metal, so its binding includes that, and its first barriers aren't those of the whole molecule. Whether a search finds such a form is partly chance, and can make similar precursors' binding differ by over 2 eV. The precursor's carbon has no sink in the model's main runs, so any that stays shuts the face, and limits the growth by assumption. A lack of deposition by the precursor alone, or a window's upper end, is therefore no sign that it's stable. In the other limit, if its carbon can also become graphite with no barrier, which may be too easy, the precursor alone first goes on depositing at 50 °C in rev-vdW-DF2. Only bare C atoms and chains become graphite, so any other fragments can jam the face, and delay that by over 100 K. Near or below the simulated amounts of O*, DFT's layers rebuild the face or react, so their saturation is unsure, and a real face may go on reacting.", "rev-vdW-DF2": 323.0, "r²SCAN+rVV10": 323.0, "optB88-vdW": 323.0}, {"member": "Cu(hfac)(vtms)", "note": "No temperature can be given in rev-vdW-DF2, r²SCAN+rVV10, optB88-vdW and RPBE. The precursor's carbon has no sink in the model's main runs, so any that stays shuts the face, and limits the growth by assumption. A lack of deposition by the precursor alone, or a window's upper end, is therefore no sign that it's stable. In the other limit, if its carbon can also become graphite with no barrier, which may be too easy, the precursor alone still stops up to 650 °C in rev-vdW-DF2. Other residues, or fragments that don't reach bare C, can still shut the face, so that is no sign of stability either. Near or below the simulated amounts of O*, DFT's layers rebuild the face or react, so their saturation is unsure, and a real face may go on reacting."}, {"member": "Cu(hfac)2", "note": "No temperature can be given in rev-vdW-DF2, r²SCAN+rVV10, optB88-vdW and RPBE. As the precursor lands, a ligand already lets go of much of its hold on the metal, so its binding includes that, and its first barriers aren't those of the whole molecule. Whether a search finds such a form is partly chance, and can make similar precursors' binding differ by over 2 eV. The precursor's carbon has no sink in the model's main runs, so any that stays shuts the face, and limits the growth by assumption. A lack of deposition by the precursor alone, or a window's upper end, is therefore no sign that it's stable. In the other limit, if its carbon can also become graphite with no barrier, which may be too easy, the precursor alone still stops up to 650 °C in rev-vdW-DF2. Other residues, or fragments that don't reach bare C, can still shut the face, so that is no sign of stability either. Near or below the simulated amounts of O*, DFT's layers rebuild the face or react, so their saturation is unsure, and a real face may go on reacting."}, {"member": "[Cu(Me-amd)]2", "note": "As the precursor lands, a ligand already lets go of much of its hold on the metal, so its binding includes that, and its first barriers aren't those of the whole molecule. Whether a search finds such a form is partly chance, and can make similar precursors' binding differ by over 2 eV. The precursor's carbon has no sink in the model's main runs, so any that stays shuts the face, and limits the growth by assumption. A lack of deposition by the precursor alone, or a window's upper end, is therefore no sign that it's stable. Only bare C atoms and chains become graphite, so any other fragments can jam the face, and delay that by over 100 K.", "rev-vdW-DF2": 398.0, "r²SCAN+rVV10": 348.0, "optB88-vdW": 398.0, "RPBE": 698.0}, {"member": "[Cu(iPr-amd)]2", "note": "No temperature can be given in RPBE. Perhaps lower in rev-vdW-DF2, r²SCAN+rVV10 and optB88-vdW. As the precursor lands, a ligand already lets go of much of its hold on the metal, so its binding includes that, and its first barriers aren't those of the whole molecule. Whether a search finds such a form is partly chance, and can make similar precursors' binding differ by over 2 eV. The precursor's carbon has no sink in the model's main runs, so any that stays shuts the face, and limits the growth by assumption. A lack of deposition by the precursor alone, or a window's upper end, is therefore no sign that it's stable. In the other limit, if its carbon can also become graphite with no barrier, which may be too easy, the precursor alone first goes on depositing at 50 °C in rev-vdW-DF2. Only bare C atoms and chains become graphite, so any other fragments can jam the face, and delay that by over 100 K.", "rev-vdW-DF2": 323.0, "r²SCAN+rVV10": 323.0, "optB88-vdW": 323.0}], "agreement": {"margin": 25.0, "all methods but RPBE": {"on_each_member's_sign": {"agree": 7, "disagree": 0}, "on_each_pair's_order": {"agree": 11, "disagree": 0, "too_close_to_tell": 10}}, "all methods": {"on_each_member's_sign": {"agree": 7, "disagree": 0}, "on_each_pair's_order": {"agree": 11, "disagree": 0, "too_close_to_tell": 10}}, "r²SCAN+rVV10 against rev-vdW-DF2": {"on_each_member's_sign": {"agree": 7, "disagree": 0}, "on_each_pair's_order": {"agree": 11, "disagree": 0, "too_close_to_tell": 10}, "mean_difference": -7.14, "mean_absolute_difference_as_percent_of_the_mean_size": 1.6, "mean_absolute_difference_in_changes_between_members_as_percent_of_their_mean_size": 7.6}, "optB88-vdW against rev-vdW-DF2": {"on_each_member's_sign": {"agree": 7, "disagree": 0}, "on_each_pair's_order": {"agree": 15, "disagree": 0, "too_close_to_tell": 6}, "mean_difference": 0.0, "mean_absolute_difference_as_percent_of_the_mean_size": 0.0, "mean_absolute_difference_in_changes_between_members_as_percent_of_their_mean_size": 0.0}}}, {"quantity": "the width of the film's window of self-limited growth up to 400 °C, in K (25 for each temperature in it)", "methods_and_checks": ["Our own mean-field simulations of thermal ALD on one face of the film, every 25 °C from 50 to 650 °C, with rate constants from plane-wave DFT: rev-vdW-DF2's structures and vibrations, and each functional's single points. Doses are 10 Pa of the precursor for 2 s and 100 Pa of each co-reactant for 10 s. optB88-vdW is close kin to rev-vdW-DF2, and RPBE has no dispersion, which can give a molecule a false barrier to landing. The model has only the film's own surface and buries free carbon only where a quantity says so, so it can miss the decomposition that ends a real window. It assumes that by-products never return, so that an uphill cycle can run, that a dose of Si or B limits itself, and that just one layer of a compound film can react in a cycle, and mixes freely. It also assumes that H and a co-reactant's own species don't crowd the precursor's, though in DFT's layers they do. Many windows rest on that, so a note gives rev-vdW-DF2's value with shared crowding where it differs. Each cycle has its own list of steps, whose choice can change a carbon-bearing precursor's growth hundreds of times, and decide whether there is any. A full layer can jam, since a step's products need their whole size in it, which can give a false lack of growth. Growth counts as the film's where it's near its composition, the precursor doesn't go on depositing with its residues, and no one foreign solid stays favoured, with over one atom a nm² of its foreign elements on the face, through all the doses (in unlimited growth, the precursor's) of the last cycle, or of most of the last ones where they swing. One usually is after some dose, so a real film may be impure. Growth doesn't count as self-limited where a longer dose of the precursor, or of a co-reactant with Al or Zn, was found to raise the deposit steeply, to several layers. All four functionals put every checked deposition from a halide, a carbonyl or RuO4 too far uphill, by about half of its enthalpy's mean size, so a lack of growth, or etching, may be false even where they agree. This model missed our pass mark against published processes (70% of each outcome right, and temperatures within 50 K, better than guessing their median and 75% in order). So did an earlier version, whose cases guided its changes. It ran at its own doses, on flat faces, and is fitted to no case, but wasn't built blind to any. Growth counted, self-limited or not, at any temperature that the paper tried, unless one foreign solid stayed favoured. The figures are rev-vdW-DF2's. Its new cases are too few for a pass. Of 6 processes that grew the metal, it grew it in 3, but all of those are just old cases with one more dose. In 6 that grew an oxide or a nitride, it grew no metal, but nothing else either. For 7 precursors, its temperatures of decomposition were a mean 219 K from the published ones (42% of the absolute temperature; +162 K with its sign), or 120 K (23%; +40 K) if their carbon can become graphite, against 85 K for guessing their median. Many of the published ones are only upper bounds, and one is disputed. On the old cases, which are no test of the changes, it grew the metal in 19 of the 24 that did (RPBE in 4, and rev-vdW-DF2 in 2 if every adsorbate crowds every other), and wrongly in 3 of the 11 that didn't. It was off by 78 K (16%; +58 K) in 18 lowest reported temperatures of growth, against 47 K for guessing, and by 267 K (50%; +255 K) in 8 of decomposition, or 126 K (24%; +37 K) with graphite, against 86 K. Temperatures outside 50 to 650 °C count as those ends, and without graphite 9 of the 15 precursors didn't decompose below 650 °C. Most of the processes that grew the metal burn the ligands of Ru, Rh or Ir, and none confirms the model's growth from a chloride, or of a silicide or an aluminide. The model also missed our pass mark on published processes for Co, Cu, Ni, Pt, W and four nitrides, with no silicide or aluminide among them. They were listed beforehand, but the model was then changed after runs on closely related cycles, and a few weren't calculated. In rev-vdW-DF2 it grew the metal in 13 of 15 that did (7 if every adsorbate crowds every other, and 4 in RPBE), though two of those were only a Cu precursor's own decomposition. The count stayed at 13 until more of nitrogen's steps were added, which made it 14, but that came after these results had been seen, so the gain is no test. It grew the metal in just 2 of 12 more that had been set aside as poorer tests. It grew a conducting nitride in 2 of 10 that did, and only from 450 °C. Of 28 that gave an oxide, another nitride or nothing, it wrongly grew the conductor in 11 (4 with that crowding), and nothing in 14. With O₂ or O₃ as the only co-reactant, all 12 processes of Co, Cu, Ni and W really gave oxides, but it gave the metal in 7. It was off by a mean 122 K (23% of the absolute temperature; +89 K with its sign) in 11 lowest reported temperatures of growth, most of all on the nitrides, against 79 K for guessing their median. In 11 temperatures of decomposition, many only bounds and none on Cu or Ni, it was off by 264 K (51%; +264 K), or 135 K (26%; +84 K) with graphite, against 66 K. Those figures count as 650 °C the 2 that didn't grow below that, and the 7 that didn't decompose (1 with graphite)."], "members": [{"member": "Cu(P(CH3)3)(acac)", "note": "The precursor's carbon has no sink in the model's main runs, so any that stays shuts the face, and limits the growth by assumption. A lack of deposition by the precursor alone, or a window's upper end, is therefore no sign that it's stable. In the other limit, if its carbon can also become graphite with no barrier, which may be too easy, the precursor alone first goes on depositing at 50 °C in rev-vdW-DF2. Only bare C atoms and chains become graphite, so any other fragments can jam the face, and delay that by over 100 K. CuO leaves as fast as its vapour pressure in the model allows at 600 to 650 °C in RPBE. That rate is an upper bound, and the pressure can be several powers of ten off, so any etching, onset or end of growth there is unsure. Near or below the simulated amounts of O*, DFT's layers rebuild the face or react, so their saturation is unsure, and a real face may go on reacting.", "rev-vdW-DF2": 0.0, "r²SCAN+rVV10": 0.0, "optB88-vdW": 0.0, "RPBE": 0.0}, {"member": "Cu(P(CH3)3)Cp", "note": "With shared crowding, 50 K. At 300 °C rev-vdW-DF2 favours solid C after Cu(P(CH3)3)Cp, by 1.37 eV an atom; and CuO after O3, by 0.81 eV an atom. The model keeps such atoms on top, for another dose to remove, so a real film may be less pure, or that solid. As the precursor lands, a ligand already lets go of much of its hold on the metal, so its binding includes that, and its first barriers aren't those of the whole molecule. Whether a search finds such a form is partly chance, and can make similar precursors' binding differ by over 2 eV. The precursor's carbon has no sink in the model's main runs, so any that stays shuts the face, and limits the growth by assumption. A lack of deposition by the precursor alone, or a window's upper end, is therefore no sign that it's stable. In the other limit, if its carbon can also become graphite with no barrier, which may be too easy, the precursor alone first goes on depositing at 400 °C in rev-vdW-DF2. Only bare C atoms and chains become graphite, so any other fragments can jam the face, and delay that by over 100 K. CuO leaves as fast as its vapour pressure in the model allows at 600 to 650 °C in RPBE. That rate is an upper bound, and the pressure can be several powers of ten off, so any etching, onset or end of growth there is unsure. Near or below the simulated amounts of O*, DFT's layers rebuild the face or react, so their saturation is unsure, and a real face may go on reacting.", "rev-vdW-DF2": 250.0, "r²SCAN+rVV10": 250.0, "optB88-vdW": 225.0, "RPBE": 0.0}, {"member": "Cu(acac)2", "note": "With shared crowding, 75 K. The model keeps such atoms on top, for another dose to remove, so a real film may be less pure, or that solid. At 300 to 325 °C in rev-vdW-DF2; 300 to 350 °C in r²SCAN+rVV10; 325 to 350 °C in optB88-vdW the deposit rises in step with the precursor's dose, though the precursor alone deposits almost nothing. That run has only the shared steps, and may crowd the precursor's own O, N or Si differently, so either result may be false. As the precursor lands, a ligand already lets go of much of its hold on the metal, so its binding includes that, and its first barriers aren't those of the whole molecule. Whether a search finds such a form is partly chance, and can make similar precursors' binding differ by over 2 eV. The precursor's carbon has no sink in the model's main runs, so any that stays shuts the face, and limits the growth by assumption. A lack of deposition by the precursor alone, or a window's upper end, is therefore no sign that it's stable. In the other limit, if its carbon can also become graphite with no barrier, which may be too easy, the precursor alone first goes on depositing at 450 °C in rev-vdW-DF2. Only bare C atoms and chains become graphite, so any other fragments can jam the face, and delay that by over 100 K. CuO leaves as fast as its vapour pressure in the model allows at 600 to 650 °C in RPBE. That rate is an upper bound, and the pressure can be several powers of ten off, so any etching, onset or end of growth there is unsure. Near or below the simulated amounts of O*, DFT's layers rebuild the face or react, so their saturation is unsure, and a real face may go on reacting.", "rev-vdW-DF2": 225.0, "r²SCAN+rVV10": 225.0, "optB88-vdW": 275.0, "RPBE": 0.0}, {"member": "Cu(dmap)2", "note": "As the precursor lands, a ligand already lets go of much of its hold on the metal, so its binding includes that, and its first barriers aren't those of the whole molecule. Whether a search finds such a form is partly chance, and can make similar precursors' binding differ by over 2 eV. The precursor's carbon has no sink in the model's main runs, so any that stays shuts the face, and limits the growth by assumption. A lack of deposition by the precursor alone, or a window's upper end, is therefore no sign that it's stable. In the other limit, if its carbon can also become graphite with no barrier, which may be too easy, the precursor alone first goes on depositing at 50 °C in rev-vdW-DF2. Only bare C atoms and chains become graphite, so any other fragments can jam the face, and delay that by over 100 K. CuO leaves as fast as its vapour pressure in the model allows at 600 to 650 °C in RPBE. That rate is an upper bound, and the pressure can be several powers of ten off, so any etching, onset or end of growth there is unsure. Near or below the simulated amounts of O*, DFT's layers rebuild the face or react, so their saturation is unsure, and a real face may go on reacting.", "rev-vdW-DF2": 0.0, "r²SCAN+rVV10": 0.0, "optB88-vdW": 0.0, "RPBE": 0.0}, {"member": "Cu(hfac)(cod)", "note": "With shared crowding, 0 K. At 375 °C rev-vdW-DF2 favours solid C after Cu(hfac)(cod), by 1.38 eV an atom; and C after O3, by 1.69 eV an atom. The model keeps such atoms on top, for another dose to remove, so a real film may be less pure, or that solid. As the precursor lands, a ligand already lets go of much of its hold on the metal, so its binding includes that, and its first barriers aren't those of the whole molecule. Whether a search finds such a form is partly chance, and can make similar precursors' binding differ by over 2 eV. The precursor's carbon has no sink in the model's main runs, so any that stays shuts the face, and limits the growth by assumption. A lack of deposition by the precursor alone, or a window's upper end, is therefore no sign that it's stable. In the other limit, if its carbon can also become graphite with no barrier, which may be too easy, the precursor alone first goes on depositing at 50 °C in rev-vdW-DF2. Only bare C atoms and chains become graphite, so any other fragments can jam the face, and delay that by over 100 K. CuO leaves as fast as its vapour pressure in the model allows at 600 to 650 °C in RPBE. That rate is an upper bound, and the pressure can be several powers of ten off, so any etching, onset or end of growth there is unsure. Growth counts as self-limited at 225 and 325 to 650 °C in optB88-vdW, though it's unlimited at a lower temperature. Only thresholds tell the two apart, so it may still rise in step with the dose. Such swings need the model's uniform layer, and may not be real. Near or below the simulated amounts of O*, DFT's layers rebuild the face or react, so their saturation is unsure, and a real face may go on reacting.", "optB88-vdW": 100.0, "RPBE": 0.0}, {"member": "Cu(hfac)(vtms)", "note": "With shared crowding, 0 K. At 350 °C rev-vdW-DF2 favours solid C after Cu(hfac)(vtms), by 1.49 eV an atom; and C after O3, by 1.73 eV an atom. The model keeps such atoms on top, for another dose to remove, so a real film may be less pure, or that solid. The precursor's carbon has no sink in the model's main runs, so any that stays shuts the face, and limits the growth by assumption. A lack of deposition by the precursor alone, or a window's upper end, is therefore no sign that it's stable. In the other limit, if its carbon can also become graphite with no barrier, which may be too easy, the precursor alone still stops up to 650 °C in rev-vdW-DF2. Other residues, or fragments that don't reach bare C, can still shut the face, so that is no sign of stability either. CuO leaves as fast as its vapour pressure in the model allows at 600 to 650 °C in RPBE. That rate is an upper bound, and the pressure can be several powers of ten off, so any etching, onset or end of growth there is unsure. At 225 °C in optB88-vdW the cycles don't settle, but swing, and their mean is given. Such swings need the model's uniform layer, and may not be real. Near or below the simulated amounts of O*, DFT's layers rebuild the face or react, so their saturation is unsure, and a real face may go on reacting.", "RPBE": 0.0}, {"member": "Cu(hfac)2", "note": "With shared crowding, 0 K. At 400 °C rev-vdW-DF2 favours solid C after Cu(hfac)2, by 1.38 eV an atom; and C after O3, by 1.68 eV an atom. The model keeps such atoms on top, for another dose to remove, so a real film may be less pure, or that solid. As the precursor lands, a ligand already lets go of much of its hold on the metal, so its binding includes that, and its first barriers aren't those of the whole molecule. Whether a search finds such a form is partly chance, and can make similar precursors' binding differ by over 2 eV. The precursor's carbon has no sink in the model's main runs, so any that stays shuts the face, and limits the growth by assumption. A lack of deposition by the precursor alone, or a window's upper end, is therefore no sign that it's stable. In the other limit, if its carbon can also become graphite with no barrier, which may be too easy, the precursor alone still stops up to 650 °C in rev-vdW-DF2. Other residues, or fragments that don't reach bare C, can still shut the face, so that is no sign of stability either. CuO leaves as fast as its vapour pressure in the model allows at 600 to 650 °C in RPBE. That rate is an upper bound, and the pressure can be several powers of ten off, so any etching, onset or end of growth there is unsure. Such swings need the model's uniform layer, and may not be real. Near or below the simulated amounts of O*, DFT's layers rebuild the face or react, so their saturation is unsure, and a real face may go on reacting.", "RPBE": 0.0}, {"member": "[Cu(Me-amd)]2", "note": "With shared crowding, 0 K. The model keeps such atoms on top, for another dose to remove, so a real film may be less pure, or that solid. As the precursor lands, a ligand already lets go of much of its hold on the metal, so its binding includes that, and its first barriers aren't those of the whole molecule. Whether a search finds such a form is partly chance, and can make similar precursors' binding differ by over 2 eV. The precursor's carbon has no sink in the model's main runs, so any that stays shuts the face, and limits the growth by assumption. A lack of deposition by the precursor alone, or a window's upper end, is therefore no sign that it's stable. Only bare C atoms and chains become graphite, so any other fragments can jam the face, and delay that by over 100 K. CuO leaves as fast as its vapour pressure in the model allows at 600 to 650 °C in RPBE. That rate is an upper bound, and the pressure can be several powers of ten off, so any etching, onset or end of growth there is unsure. Near or below the simulated amounts of O*, DFT's layers rebuild the face or react, so their saturation is unsure, and a real face may go on reacting.", "r²SCAN+rVV10": 25.0, "RPBE": 0.0}, {"member": "[Cu(iPr-amd)]2", "note": "As the precursor lands, a ligand already lets go of much of its hold on the metal, so its binding includes that, and its first barriers aren't those of the whole molecule. Whether a search finds such a form is partly chance, and can make similar precursors' binding differ by over 2 eV. The precursor's carbon has no sink in the model's main runs, so any that stays shuts the face, and limits the growth by assumption. A lack of deposition by the precursor alone, or a window's upper end, is therefore no sign that it's stable. In the other limit, if its carbon can also become graphite with no barrier, which may be too easy, the precursor alone first goes on depositing at 50 °C in rev-vdW-DF2. Only bare C atoms and chains become graphite, so any other fragments can jam the face, and delay that by over 100 K. CuO leaves as fast as its vapour pressure in the model allows at 600 to 650 °C in RPBE. That rate is an upper bound, and the pressure can be several powers of ten off, so any etching, onset or end of growth there is unsure. Near or below the simulated amounts of O*, DFT's layers rebuild the face or react, so their saturation is unsure, and a real face may go on reacting.", "rev-vdW-DF2": 0.0, "r²SCAN+rVV10": 0.0, "optB88-vdW": 0.0, "RPBE": 0.0}]}]}